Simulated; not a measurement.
{"formula": "LaCo2SiC", "space_group": "Cmcm", "property": "plasma frequency and Fermi velocity", "method": {"name": "r²SCAN", "program": "The DFT code and BoltzTraP2 26.3.1", "known_error": "In our tests on 28 metals, its plasma frequencies missed the measured ones by 13% in the median and were mostly too high, most of all in the magnets Fe and FeSn, at 1.7 and 2.6 times the measured."}, "notes": ["BoltzTraP2 interpolated the bands from 1560 irreducible k-points. The sums over the Fermi surface are at 300 K, without spin–orbit coupling, averaged over magnetic domains. The plasma frequency is Drude's, unscreened. All electrons are taken to have one mean free path λ, which isn't calculated. Correlations that make electrons heavier are left out.", "These are the figures of the magnetic order that is given, and can change much with that order.", "The remaining notes are on the crystal's structure and ground state.", "r²SCAN puts the magnetic metals Cr, Fe and Co too low in energy beside many of their compounds, so one that has been made can seem unstable, most of all where that element is among its competing phases."], "caution": "The crystal's structure or ground state is in some doubt; see the notes after the results.", "structure": {"cell": {"a": 3.953, "b": 10.642, "c": 6.767}, "sites": [["La", "4c", 0, 0.4418, 0.25], ["Co", "8f", 0, 0.162, 0.0579], ["Si", "4c", 0, 0.7243, 0.25], ["C", "4a", 0, 0, 0]], "relaxed_in": "r²SCAN", "starting_structure": "a calculated one from the Alexandria database"}, "values": {"plasma_frequency_eV": 1.82, "rms_fermi_velocity_1e5_m_per_s": 2.28, "resistivity_times_mean_free_path_1e-16_ohm_m2": 37.5, "lowest_plasma_frequency_eV": 1.47, "highest_plasma_frequency_eV": 2.25, "resistivity_times_mean_free_path_along_best_axis_1e-16_ohm_m2": 27.5, "resistivity_times_mean_free_path_along_worst_axis_1e-16_ohm_m2": 53.3}, "ground_state": {"method": "r²SCAN", "program": "dft", "energy_above_hull_meV_per_atom": 76, "magnetic_order": "antiferromagnetic", "kind_of_order_is_decided_in_this_method": false}, "notes_on_the_results": {"notes": ["The plasma frequency is 2.25 eV along b, 1.66 along c and 1.47 along a, with a root mean square of 1.82. On their own k-mesh, these sums have 0.35 states per eV and atom at the Fermi level.", "The resistivity times λ is 27.5 × 10⁻¹⁶ Ω m² along b, 40.1 along c and 53.3 along a, with a harmonic mean of 37.5.", "The remaining notes are on the crystal's structure and ground state.", "The magnetic order is undecided, since the lowest states are too close to rank with confidence. DFT often gives a metal weak moments that the real one lacks, so this one's may not be real."]}, "run_times": {"this_property": ["r²SCAN single point with band energies, 11 runs (20 atoms, 400 k-points, spin-polarised): from 59 s (bands at 90 k-points) to 5.6 min (bands at 390 k-points) on 16 vCPUs (Intel Xeon), summing to 31 min.", "BoltzTraP2, band interpolation and Boltzmann transport, 4 runs (20 atoms, 20 bands): from 4 s (90 irreducible k-points) to 13 s (1,560 irreducible k-points) on 4 vCPUs (AMD EPYC), summing to 27 s.", "Together these used 8.4 vCPU-hours."]}}